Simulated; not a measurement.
{"formula": "Mg4Ag", "space_group": "R-3m", "property": "Bader charges", "method": {"name": "r²SCAN, with Bader's analysis of the density", "program": "our DFT code", "known_error": "In our tests on over 100 crystals, our DFT code's and VASP's mean charges of an element differed by 0.01 e in the median, and by about 0.3 e at most, in perchlorates, where our DFT code's match a calculation with all the electrons."}, "notes": ["Sites are numbered by element in the order of the structure's list, and are given only where an element's atoms differ by 0.05 e or more.", "A Bader charge is not an oxidation state: in a salt it's usually smaller, and in an alloy it also counts how the atoms share the space.", "Our own script averages the atoms' charges, and gives any maximum of the density on a bond between two like atoms of a non-metal or metalloid to those atoms.", "Electrons between the atoms, as in an electride, count as an atom's unless the density has a maximum there.", "The remaining notes are on the crystal's structure and ground state.", "Another structure of this formula, one from Alexandria in space group I4/m, lies 60 meV per atom below the crystal."], "structure": {"cell": {"a": 3.133, "c": 37.052}, "sites": [["Mg", "6c", 0, 0, 0.2019], ["Mg", "6c", 0, 0, 0.3941], ["Ag", "3a", 0, 0, 0]], "relaxed_in": "r²SCAN", "starting_structure": "a calculated one from the Alexandria database"}, "values": {"mean_charges_e": {"Mg": 0.43, "Ag": -1.73}, "charges_of_unlike_sites_e": {"Mg1": -0.14, "Mg2": 1.01}, "mean_basin_volumes_Å3": {"Mg": 17.8, "Ag": 33.8}}, "ground_state": {"method": "r²SCAN", "program": "our DFT code", "energy_above_hull_meV_per_atom": 96, "magnetic_order": "none"}, "run_times": {"this_property": ["Our DFT code, r²SCAN single point with Bader charges (5 atoms, 1,024 k-points): 13 s on 4 vCPUs (Intel Xeon)."]}}